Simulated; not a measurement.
{"material": "amorphous SiO₂/largely crystalline HfO₂ with an oxide layer of 75% U and 25% Al", "family": "dipole layers between amorphous silica and largely crystalline hafnia", "design": {"dopant": "U", "codopant": "Al", "share": 25}, "added_cations_1e14_per_cm2": {"Al": 1.81, "U": 5.44}, "method": "Learned potentials made this structure. NEP89 quenched the two films, and PET-MAD relaxed them, and then, with every mass set to 25 u, melted the middle of the stack at 5000 K, held it at 3200 K for 4.5 ps, cooled it to 1400 K in 9 ps and then to 100 K, and relaxed it. r²SCAN at 500 eV (PAW, Γ point, dipole correction) then relaxed it for up to 12 steps, towards 0.12 eV/Å. Atoms tagged 0 stayed where the potentials put them, and those tagged 2 moved as one body. The undoped stacks' and crystalline oxides' values were calculated beforehand in the DFT code, with the same PAW files. A threshold shift is the vacuum step of a blank, which is the same stack with a layer of HfO₂, less this stack's.", "check_against_measurements": "This method missed its check: for six elements, differences between mean shifts were 0.32 V off, where 0.25 was allowed and predicting no change gives 0.44. That supports a large change's direction, and not its size. The other quantities are unchecked. Measured with Al alone, in other stacks: +40 mV for each 10¹⁴/cm² (Suarez-Segovia et al., IEEE Electron Device Letters), and +0.12 V for 0.56 nm of its oxide (Zheng et al., IEEE Transactions on Electron Devices, 2022). No measured shift was compared for U.", "limits": "There is no silicon channel, gate metal or fixed charge, and the layer was put at the interface by hand. The potentials have no explicit long-range electrostatics. PET-MAD's energies favour large dipoles more than r²SCAN's do, so it probably exaggerates differences between layers. The slab's free faces can set its gap. The melt's height is fixed by an assumed volume for each oxide, which the added thickness mostly repeats.", "note": "This is one small glass. Its step scatters from glass to glass by 0.6 to 1.2 V, depending on the layer, so only the mean of many is a prediction. A state's shares are as the DFT code divides it among the atoms, and another division would give other shares.", "zero_of_the_shifts": "The blank only adds HfO₂ to HfO₂, which should shift nothing, yet its vacuum step lies 0.26 ± 0.05 V from that of the stack with no layer, for an unknown cause. So the zero of these shifts is unsure by about that much, and those from the blank were mostly more negative than the measured ones. This layer's mean shift is negative from the blank and positive from the stack with no layer, so the calculation doesn't show which way it moves a threshold.", "threshold_shift_of_all_cells_V": {"mean": -0.113, "standard_error": 0.063, "cells": 118, "mean_from_the_stack_with_no_layer": 0.161}, "r2SCAN": {"vacuum_step_hafnia_less_silica_eV": -1.746, "slab_gap_eV": 1.445, "highest_filled_state_shares": {"O": 0.74, "Si": 0.02, "Hf": 0.0, "Al": 0.0, "U": 0.23}, "lowest_empty_state_shares": {"O": 0.09, "Si": 0.0, "Hf": 0.0, "Al": 0.0, "U": 0.9}, "threshold_shift_V": 0.451, "largest_force_left_eV_per_angstrom": 3.737, "dopants": {"Al": {"effective_coordination_number": 4.21, "oxygen_bond_angstrom": 1.812, "share_of_its_oxygens_on_Si": 0.11, "share_of_its_oxygens_on_Hf": 0.78}, "U": {"effective_coordination_number": 4.14, "oxygen_bond_angstrom": 1.979, "share_of_its_oxygens_on_Si": 0.38, "share_of_its_oxygens_on_Hf": 0.35}}, "Si_O_Si_bridges": 40, "oxygens_on_one_Si": 16, "O_O_bonds": 0}, "structure_from_the_learned_potentials": {"cell_angstrom": [10.5, 10.5, 30.0], "elements": "O O Si O O O O Si O O O Si O O O Si O Si Si O O O O O O O Si O Si Si O O O Si O O Si O Si O Si O O O O Si O O Si O Si O O O O Si O O Si O O Si Si O O Si Si O Si Si O O O O Hf O O O O O O O O O Hf Hf O Hf Hf O O Hf O Hf O O O Hf O Hf Hf O O O O O O Hf Hf O O O Hf Hf O O Hf O Hf O O Hf O O O Hf O O O O Hf Hf O Hf O O O Hf O O O O Hf Hf O O Al O O U O O O O Al O O U U O O O O O O U O O O O U U O", "tags": "10001001100001100100101100100110101011111001100111110011100001001111001122121112221222121112211211212121222122111212121122221221111222112111212111111111111111111111111111111", "positions_angstrom": [[6.404, 9.148, 9.822], [10.329, 9.98, 5.399], [3.38, 1.358, 6.102], [6.757, 5.049, 8.296], [0.592, 9.23, 9.965], [6.169, 8.656, 5.599], [4.841, 9.188, 7.782], [6.523, 4.954, 12.255], [8.782, 0.02, 18.961], [3.032, 5.545, 5.174], [8.821, 7.913, 5.475], [7.364, 7.682, 6.143], [7.902, 3.769, 6.327], [8.558, 7.674, 10.107], [3.759, 8.915, 10.016], [0.332, 0.782, 6.218], [10.494, 8.426, 7.508], [4.125, 2.11, 9.102], [10.331, 9.633, 8.597], [9.469, 2.91, 8.324], [9.001, 5.126, 9.877], [4.723, 3.605, 8.924], [5.059, 6.177, 9.914], [5.022, 0.818, 9.566], [10.488, 4.592, 6.619], [1.016, 7.548, 5.209], [9.976, 3.872, 9.583], [3.54, 8.05, 5.837], [9.413, 3.357, 6.763], [8.861, 6.35, 10.929], [10.304, 4.544, 13.357], [0.295, 0.471, 7.821], [10.142, 3.123, 11.005], [10.304, 8.426, 5.877], [2.247, 8.898, 12.13], [1.853, 0.997, 5.782], [0.936, 9.683, 11.478], [10.18, 6.594, 11.826], [4.21, 9.691, 17.345], [2.687, 9.215, 17.224], [0.22, 3.225, 12.538], [9.912, 2.078, 5.895], [6.963, 6.157, 5.839], [6.268, 4.128, 10.878], [0.877, 4.541, 9.081], [3.625, 4.202, 5.94], [1.872, 6.428, 7.34], [7.182, 3.85, 13.247], [7.744, 8.623, 9.121], [7.617, 6.083, 11.914], [5.695, 4.759, 9.492], [1.171, 6.776, 14.044], [3.558, 1.579, 7.709], [3.666, 2.724, 5.251], [10.283, 8.802, 15.738], [4.967, 9.695, 9.306], [1.844, 3.112, 12.409], [4.324, 0.111, 5.636], [2.386, 6.914, 5.856], [5.187, 4.408, 6.308], [7.48, 7.823, 7.742], [7.262, 3.369, 14.767], [4.714, 9.126, 6.18], [2.556, 3.998, 7.164], [9.789, 4.621, 21.138], [10.31, 6.188, 13.412], [2.469, 1.866, 11.601], [2.962, 2.352, 10.174], [6.7, 4.818, 6.685], [1.29, 4.928, 7.576], [2.504, 6.128, 10.822], [8.746, 9.869, 8.866], [6.365, 5.623, 24.761], [1.115, 8.377, 23.001], [1.669, 8.0, 15.52], [1.107, 5.65, 22.809], [4.917, 8.431, 12.271], [5.109, 8.499, 16.706], [8.394, 2.384, 19.97], [4.619, 8.379, 22.989], [4.618, 0.404, 22.804], [6.366, 0.373, 24.757], [6.77, 6.676, 16.862], [2.863, 5.625, 24.755], [9.868, 9.497, 23.298], [8.113, 1.66, 24.394], [2.964, 4.273, 21.236], [8.114, 6.909, 24.391], [1.292, 0.266, 20.595], [0.497, 1.571, 19.337], [4.2, 5.507, 15.708], [4.615, 1.662, 24.388], [4.614, 3.128, 22.998], [4.622, 0.154, 20.666], [9.557, 3.618, 17.389], [9.865, 8.062, 24.826], [1.88, 6.801, 16.998], [9.718, 8.456, 19.514], [6.363, 8.064, 24.813], [4.531, 5.723, 20.489], [4.615, 6.914, 24.382], [8.118, 8.108, 18.42], [6.363, 2.814, 24.822], [4.315, 6.756, 18.692], [1.111, 3.125, 22.998], [9.862, 5.62, 24.761], [8.121, 8.374, 23.001], [2.357, 7.621, 18.693], [9.86, 4.244, 23.291], [9.862, 2.812, 24.819], [7.116, 2.144, 17.674], [6.697, 7.786, 14.539], [8.053, 5.706, 20.704], [2.862, 4.245, 23.291], [4.756, 9.533, 18.927], [2.868, 8.064, 24.812], [8.536, 7.717, 15.889], [9.868, 0.372, 24.77], [7.934, 0.563, 20.739], [7.38, 4.596, 15.766], [2.862, 2.813, 24.818], [2.868, 9.496, 23.287], [8.12, 0.398, 22.813], [4.616, 5.649, 22.806], [6.275, 6.844, 20.302], [1.113, 1.66, 24.39], [2.869, 0.372, 24.755], [9.064, 7.349, 20.925], [10.253, 1.914, 13.373], [6.435, 9.712, 21.148], [6.5, 3.215, 19.31], [6.365, 4.245, 23.292], [8.111, 3.121, 22.998], [1.112, 6.911, 24.39], [0.514, 6.824, 19.288], [2.93, 9.666, 21.212], [8.112, 5.648, 22.809], [1.111, 5.353, 20.55], [9.062, 6.774, 14.237], [1.138, 9.278, 19.301], [1.11, 0.402, 22.809], [1.808, 10.152, 14.547], [6.372, 9.497, 23.287], [6.131, 7.763, 18.43], [9.835, 9.964, 21.142], [4.601, 0.648, 16.825], [2.999, 3.233, 19.76], [3.088, 1.509, 20.15], [5.342, 10.357, 14.27], [5.384, 6.671, 15.126], [3.55, 8.082, 14.544], [3.657, 1.157, 12.464], [2.738, 6.709, 20.574], [6.406, 4.394, 21.136], [8.403, 5.004, 17.171], [8.282, 10.167, 14.405], [9.419, 6.346, 16.857], [3.648, 9.873, 13.493], [10.118, 0.153, 14.456], [10.275, 9.598, 12.597], [7.674, 4.865, 18.816], [10.275, 0.941, 16.42], [8.229, 2.134, 15.149], [5.235, 5.702, 12.921], [1.625, 4.097, 19.155], [3.824, 7.194, 11.332], [1.35, 0.737, 11.359], [6.04, 1.576, 20.387], [5.824, 2.516, 15.074], [4.58, 3.942, 19.251], [6.553, 0.858, 15.863], [9.401, 1.826, 18.078], [7.352, 9.928, 16.708]]}, "structure_after_r2SCAN": {"cell_angstrom": [10.5, 10.5, 30.0], "elements": "O O Si O O O O Si O O O Si O O O Si O Si Si O O O O O O O Si O Si Si O O O Si O O Si O Si O Si O O O O Si O O Si O Si O O O O Si O O Si O O Si Si O O Si Si O Si Si O O O O Hf O O O O O O O O O Hf Hf O Hf Hf O O Hf O Hf O O O Hf O Hf Hf O O O O O O Hf Hf O O O Hf Hf O O Hf O Hf O O Hf O O O Hf O O O O Hf Hf O Hf O O O Hf O O O O Hf Hf O O Al O O U O O O O Al O O U U O O O O O O U O O O O U U O", "tags": "10001001100001100100101100100110101011111001100111110011100001001111001122121112221222121112211211212121222122111212121122221221111222112111212111111111111111111111111111111", "positions_angstrom": [[6.407, 9.098, 9.841], [10.329, 9.98, 5.399], [3.38, 1.358, 6.102], [6.757, 5.049, 8.296], [0.531, 9.255, 10.01], [6.169, 8.656, 5.599], [4.841, 9.188, 7.782], [6.721, 4.613, 12.323], [8.793, -0.338, 18.464], [3.032, 5.545, 5.174], [8.821, 7.913, 5.475], [7.364, 7.682, 6.143], [7.902, 3.769, 6.327], [8.434, 7.541, 10.169], [3.826, 9.25, 10.057], [0.332, 0.782, 6.218], [10.494, 8.426, 7.508], [4.267, 2.07, 9.058], [10.331, 9.633, 8.597], [9.469, 2.91, 8.324], [9.002, 5.012, 9.952], [4.723, 3.605, 8.924], [4.901, 6.09, 9.935], [5.336, 0.884, 9.319], [10.488, 4.592, 6.619], [1.016, 7.548, 5.209], [10.01, 3.807, 9.586], [3.54, 8.05, 5.837], [9.413, 3.357, 6.763], [8.824, 6.24, 10.979], [10.358, 4.368, 13.25], [0.295, 0.471, 7.821], [10.231, 2.962, 10.958], [10.304, 8.426, 5.877], [2.17, 8.822, 12.108], [1.853, 0.997, 5.782], [0.922, 9.694, 11.507], [10.162, 6.55, 11.835], [4.007, 8.975, 17.156], [2.458, 8.622, 17.177], [0.339, 3.06, 12.468], [9.912, 2.078, 5.895], [6.963, 6.157, 5.839], [6.295, 4.085, 10.865], [0.89, 4.529, 9.091], [3.625, 4.202, 5.94], [1.872, 6.428, 7.34], [7.504, 3.415, 13.13], [7.746, 8.559, 9.145], [7.701, 5.868, 12.07], [5.694, 4.748, 9.501], [1.358, 6.512, 13.832], [3.558, 1.579, 7.709], [3.666, 2.724, 5.251], [10.398, 8.603, 15.781], [5.081, 9.79, 9.25], [1.968, 3.012, 12.375], [4.324, 0.111, 5.636], [2.386, 6.914, 5.856], [5.187, 4.408, 6.308], [7.48, 7.823, 7.742], [7.358, 2.965, 14.654], [4.714, 9.126, 6.18], [2.556, 3.998, 7.164], [9.343, 3.621, 20.993], [10.424, 5.984, 13.343], [2.62, 1.696, 11.696], [3.302, 2.077, 10.327], [6.7, 4.818, 6.685], [1.29, 4.928, 7.576], [2.241, 6.72, 10.13], [8.752, 9.802, 8.92], [5.87, 4.634, 24.616], [0.62, 7.388, 22.856], [1.628, 7.583, 15.493], [0.612, 4.66, 22.664], [4.689, 8.065, 12.263], [4.851, 7.652, 16.779], [7.857, 1.369, 20.03], [4.124, 7.39, 22.844], [4.122, -0.586, 22.659], [5.87, -0.616, 24.612], [6.347, 5.789, 17.328], [2.368, 4.635, 24.61], [9.373, 8.508, 23.153], [7.618, 0.67, 24.249], [2.459, 3.34, 21.09], [7.619, 5.919, 24.246], [0.808, -0.635, 20.508], [0.125, 0.98, 19.634], [4.024, 4.932, 15.743], [4.12, 0.672, 24.243], [4.119, 2.138, 22.854], [4.121, -0.661, 20.581], [9.314, 3.24, 17.427], [9.37, 7.072, 24.681], [1.591, 6.232, 16.828], [9.336, 7.466, 19.195], [5.868, 7.075, 24.668], [4.038, 4.813, 20.434], [4.12, 5.924, 24.238], [7.365, 8.209, 19.009], [5.868, 1.825, 24.677], [3.872, 6.112, 18.799], [0.616, 2.135, 22.853], [9.367, 4.63, 24.616], [7.626, 7.384, 22.856], [1.956, 6.849, 18.641], [9.365, 3.254, 23.146], [9.366, 1.823, 24.674], [6.861, 1.512, 17.507], [6.72, 7.149, 14.791], [7.624, 4.749, 20.643], [2.366, 3.256, 23.146], [4.453, 8.973, 18.74], [2.373, 7.074, 24.667], [8.536, 7.781, 15.66], [9.373, -0.618, 24.625], [7.483, -0.667, 20.326], [7.382, 4.224, 15.664], [2.367, 1.824, 24.673], [2.373, 8.507, 23.142], [7.625, -0.591, 22.668], [4.121, 4.659, 22.66], [5.857, 5.873, 20.314], [0.618, 0.671, 24.245], [2.374, -0.617, 24.61], [8.784, 6.307, 20.615], [10.444, 1.8, 13.433], [5.846, 8.751, 21.055], [6.072, 2.312, 19.269], [5.87, 3.256, 23.148], [7.616, 2.131, 22.853], [0.617, 5.921, 24.245], [0.218, 5.89, 19.05], [2.446, 8.712, 21.022], [7.617, 4.659, 22.664], [0.638, 4.466, 20.423], [9.312, 6.509, 14.39], [0.641, 8.447, 19.09], [0.615, -0.588, 22.664], [1.892, 9.84, 14.553], [5.876, 8.507, 23.142], [5.671, 7.119, 18.662], [9.338, 8.986, 20.879], [4.409, -0.284, 16.186], [2.51, 2.344, 19.604], [2.621, 0.634, 20.046], [5.66, 10.003, 13.871], [5.334, 5.989, 15.226], [3.587, 7.84, 14.648], [3.621, 0.926, 12.733], [2.246, 5.792, 20.55], [5.934, 3.407, 21.018], [7.918, 4.822, 17.247], [8.352, 9.635, 14.641], [8.751, 6.502, 17.303], [3.709, 9.636, 13.736], [10.154, 0.106, 14.557], [10.272, 9.654, 12.695], [7.383, 3.956, 18.776], [10.419, 0.814, 16.318], [8.321, 1.704, 15.074], [5.541, 5.051, 13.318], [1.172, 3.243, 18.962], [3.546, 7.367, 10.993], [1.386, 0.719, 11.383], [5.595, 0.542, 19.991], [5.94, 2.109, 14.925], [4.119, 3.063, 19.14], [6.541, 0.354, 15.743], [9.239, 1.543, 18.238], [7.013, 9.304, 16.669]]}, "run_times": ["melt and quench of 2 cells with the learned potential PET-MAD, 64 runs (173 atoms): 2,999 to 6,741 s each on 4 vCPUs (AMD EPYC, Intel Xeon).", "r²SCAN relaxation, 126 runs (173 atoms): 633 to 6,068 s each on 16 vCPUs (AMD EPYC, Intel Xeon).", "HSE06 single point, 4 runs (173 atoms): 687 to 966 s each on 16 vCPUs (AMD EPYC, Intel Xeon)."]}